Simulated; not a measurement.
{"formula": "LaScTe3", "space_group": "Pnma", "property": "effective masses", "method": {"name": "r²SCAN+rVV10 without spin–orbit coupling or phonons, as the bare bands' conductivity masses, averaged over each edge's carriers at 300 K", "program": "The DFT code and BoltzTraP2 26.3.1", "known_error": "Our tests don't cover masses that fail their checks, or that are from a gap under 0.1 eV."}, "caution": "Some of these results are doubtful; see the notes after them.", "values": {"electron_mass_mₑ": null, "hole_mass_mₑ": null}, "structure": {"cell": {"a": 9.095, "b": 4.366, "c": 15.2}, "sites": [["La", "4c", 0.0909, 0.25, 0.1729], ["Sc", "4c", 0.3429, 0.25, 0.9503], ["Te", "4c", 0.1888, 0.25, 0.7866], ["Te", "4c", 0.3452, 0.25, 0.5126], ["Te", "4c", 0.4772, 0.25, 0.1184]], "relaxed_in": "r²SCAN+rVV10", "starting_structure": "a calculated one from the Alexandria database"}, "ground_state": {"method": "r²SCAN+rVV10", "program": "dft", "energy_above_hull_meV_per_atom": 28, "magnetic_order": "none"}, "notes_on_the_results": {"notes": ["Carrier masses, by BoltzTraP2 on the DFT code's bands in r²SCAN+rVV10 without spin–orbit coupling, whose gap is 0.06 eV. They are averaged over the carriers in all of a band edge's valleys at 300 K, with one relaxation time. Below, k is in the reciprocal axes of the conventional cell. The figures in these notes are only a guide, and aren't given as values.", "Electrons, whose edge lies at a point near k = (0.16, 0, 0): 0.32 mₑ along a, 0.45 along b and 1.13 along c, with a harmonic mean of 0.48. Their density-of-states mass, with all bands and valleys, is 0.98 mₑ. At the edge's own wavevector, the next band lies 0.45 eV higher. Among the states within 0.1 eV of the edge, that vertical distance falls to about 0.04 eV.", "Holes, whose edge lies at a point near k = (0, 0, 0.39): 0.48 mₑ along b, 0.50 along a and 1.00 along c, with a harmonic mean of 0.59. Their density-of-states mass, with all bands and valleys, is 1.46 mₑ. At the edge's own wavevector, the next band lies 0.05 eV lower. Among the states within 0.1 eV of the edge, that vertical distance falls to zero.", "With a gap under 0.1 eV the masses are unsure, since a slight error in the levels could close it, or change a light mass greatly.", "The remaining notes are on the crystal's structure and ground state.", "Another structure of this formula, one built by analogy with a form of LaScO₃, in space group Pnma too but with its atoms arranged differently, lies 26 meV per atom below the crystal.", "In r²SCAN+rVV10, a gap as narrow as this crystal's is often half the real one, or less.", "Spin–orbit coupling takes the ground state's density of states at the Fermi level from 0.00 to 0.03 per eV per atom."]}, "run_times": {"this_property": ["r²SCAN+rVV10 single point with band energies, 6 runs (20 atoms, 36 k-points): from 15 s (bands at 24 k-points) to 76 s (bands at 320 k-points) on 16 vCPUs (AMD EPYC), summing to 5.1 min.", "r²SCAN+rVV10 single point with band energies (20 atoms, 36 k-points, bands at 1 k-point): 23 s on 4 vCPUs (AMD EPYC).", "BoltzTraP2, band interpolation and Boltzmann transport (20 atoms, 6 bands, 571 irreducible k-points): 8 s on 4 vCPUs (AMD EPYC).", "Together these used 83 vCPU-minutes."]}}